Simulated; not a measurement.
{"formula": "NiZn2Al6", "space_group": "P-62m", "property": "plasma frequency and Fermi velocity", "method": {"name": "r²SCAN", "program": "The DFT code and BoltzTraP2 26.3.1", "known_error": "In our tests on 28 metals, its plasma frequencies missed the measured ones by 13% in the median and were mostly too high, most of all in the magnets Fe and FeSn, at 1.7 and 2.6 times the measured."}, "notes": ["BoltzTraP2 interpolated the bands from 360 irreducible k-points. The sums over the Fermi surface are at 300 K, without spin–orbit coupling. The plasma frequency is Drude's, unscreened. All electrons are taken to have one mean free path λ, which isn't calculated. Correlations that make electrons heavier are left out."], "structure": {"cell": {"a": 6.887, "c": 3.289}, "sites": [["Ni", "1a", 0, 0, 0], ["Zn", "2d", "1/3", "2/3", 0.5], ["Al", "3f", 0.3701, 0, 0], ["Al", "3g", 0.7391, 0, 0.5]], "relaxed_in": "r²SCAN", "starting_structure": "a calculated one from the Alexandria database"}, "values": {"plasma_frequency_eV": 7.15, "rms_fermi_velocity_1e5_m_per_s": 10.9, "resistivity_times_mean_free_path_1e-16_ohm_m2": 11.1, "lowest_plasma_frequency_eV": 5.69, "highest_plasma_frequency_eV": 9.4, "resistivity_times_mean_free_path_along_best_axis_1e-16_ohm_m2": 6.87, "resistivity_times_mean_free_path_along_worst_axis_1e-16_ohm_m2": 16.1}, "ground_state": {"method": "r²SCAN", "program": "dft", "energy_above_hull_meV_per_atom": 52, "magnetic_order": "none"}, "notes_on_the_results": {"notes": ["The plasma frequency is 5.69 eV in the ab plane and 9.40 along c, with a root mean square of 7.15. On their own k-mesh, these sums have 0.25 states per eV and atom at the Fermi level.", "The resistivity times λ is 16.1 × 10⁻¹⁶ Ω m² in the ab plane and 6.87 along c, with a harmonic mean of 11.1."]}, "run_times": {"this_property": ["r²SCAN single point with band energies, 2 runs (9 atoms, 432 k-points): 17 s (bands at 64 k-points) and 20 s (bands at 154 k-points) on 4 vCPUs.", "r²SCAN single point with band energies, 3 runs (9 atoms, 432 k-points): from 10 s to 11 s (both of those: bands at 320 k-points) on 16 vCPUs (AMD EPYC), summing to 31 s.", "BoltzTraP2, band interpolation and Boltzmann transport, 3 runs (9 atoms, 7 bands): from 11 s (360 irreducible k-points) to 14 s (154 irreducible k-points) on 4 vCPUs (AMD EPYC), summing to 39 s.", "Together these used 13 vCPU-minutes."]}}